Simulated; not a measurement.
{"formula": "InSb", "space_group": "F-43m", "property": "relaxed structure and ground state", "method": {"name": "LDA", "program": "dft", "in_general": "The crystal is relaxed with density functional theory in a plane-wave PAW code, using LDA, the local density approximation, with spin. DFT starts from a learned potential's guess (PET-MAD or PET-OMat) where that lies near the starting structure, and from the starting structure too where the guess goes far. A few collinear magnetic orders are tried wherever a moment survives, and the relaxation keeps the starting symmetry unless such an order lowers it. All this is at 0 K, for perfectly ordered crystals, without zero-point energy, spin–orbit coupling, a Hubbard U or long-range dispersion forces.", "caveats": ["Its PAW files were made for PBE, and in tests two programs' LDA formation energies typically differed by 0.01 eV per atom, and by 0.02 in oxides."]}, "values": {"volume_Å3_per_atom": 33.54, "density_g_per_cm3": 5.86, "formation_energy_eV_per_atom": -0.087, "band_gap_eV": 0.0, "magnetic_order": "none"}, "structure": {"cell": {"a": 6.45}, "sites": [["In", "4a", 0, 0, 0], ["Sb", "4c", 0.25, 0.25, 0.25]], "relaxed_in": "LDA", "starting_structure": "a measured one from the Crystallography Open Database", "before_relaxation": {"space_group": "F-43m", "cell": {"a": 6.487}, "sites": [["In", "4a", 0, 0, 0], ["Sb", "4c", 0.25, 0.25, 0.25]]}}, "measured": ["Measured at an unlisted temperature: a = 6.478 Å (Wyckoff, Crystal Structures, volume 1, 1963; COD 9008853). The relaxed volume is 1.3% smaller.", "The calculation began from the structure of COD 1538815 (Kolm et al., Physical Review 108, 965, 1957)."], "notes_on_the_results": {"notes": ["Relaxed InSb: space group F-43m, 2 atoms in the primitive cell, 33.54 Å³ per atom, 5.86 g/cm³", "Neighbours: In has 4 Sb at 2.79 Å [tetrahedron]. Sb has 4 In at 2.79 Å [tetrahedron].", "Formation energy: −0.087 eV per atom, from tetragonal In (space group I4/mmm) and rhombohedral Sb (space group R-3m).", "Magnetism: no moments survive from a start with parallel spins.", "Band gap (LDA): none, or under 0.05 eV, as the valence and conduction bands touch or nearly do. The density of states at the Fermi level, averaged over about 0.1 eV, is under 0.02 per eV per atom."]}, "run_times": {"this_calculation": ["LDA single point, 3 runs (2 atoms): from 1 s (5×5×5 k-mesh, spin-polarised) to 2 s (9×9×9 k-mesh, spin-polarised, light settings) on 4 vCPUs (Intel Xeon), summing to 4 s.", "LDA relaxation, 2 runs (2 atoms): 8 s (15×15×15 k-mesh, 2 steps) and 10 s (11×11×11 k-mesh, 4 steps) on 4 vCPUs (Intel Xeon).", "LDA single point with band energies, 3 runs (2 atoms, 9×9×9 k-mesh): from 1 s (bands at 9 k-points) to 6 s (bands at 332 k-points) on 4 vCPUs (Intel Xeon), summing to 10 s.", "Together these used 2.1 vCPU-minutes."]}}